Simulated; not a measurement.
{"formula": "TaNi3", "space_group": "Pmmn", "property": "orbital make-up of the electronic states", "method": {"name": "r²SCAN, with Löwdin's projections of the states", "program": "our DFT code", "known_error": "In our tests on 61 crystals, our DFT code and VASP agreed within 0.05 eV on a centre and 1 point on a share nine times in ten, but another choice of orbitals often changes a share by 10 to 60% of itself, and typically moves a centre by 0.1 eV, or by 0.3 for an early metal's d and 0.7 for a metal's p."}, "notes": ["Our DFT code projects the states on free atoms' orbitals, made orthogonal by Löwdin's method, and our own script averages over energy, so counts and shares are approximate.", "A shell's centre is the mean energy of the middle 80% of its filled states, over all its element's atoms, and its marks are the means around their 10% and 90% points. Its count includes its share of the bonds, so a formally empty shell has one too.", "Energies are from the Fermi level, and states are counted down to −12 eV, or −17 for Ta 5d. A shell may have gaps between its marks, so its centre is a mean and needn't be a level. Weight in a distant band can pull a mark far out, and the centre too.", "Densities of states are of both spins, and are converged to about 5%, except beside narrow peaks and in dips. Those at the Fermi level are averaged over about 0.1 eV, so beside a steep edge they take in its tail.", "The rest of the states lies in shells that aren't named, such as most elements' outer s, or in no orbital, as between the atoms. Most metals' empty p shells aren't projected on, so their neighbours' counts and shares take in part of that weight.", "These states are calculated without spin–orbit coupling, which would split Ta 5d."], "structure": {"origin_choice": 2, "cell": {"a": 4.206, "b": 5.06, "c": 4.506}, "sites": [["Ta", "2a", 0.25, 0.25, 0.1506], ["Ni", "2b", 0.25, 0.75, 0.1817], ["Ni", "4e", 0.25, 0.0007, 0.6582]], "relaxed_in": "r²SCAN", "starting_structure": "a measured one from the Crystallography Open Database"}, "values": {"filled_shells": {"Ta 5d": {"electrons_per_atom": 4.1, "centre_eV": -3.33, "lower_mark_eV": -5.3, "upper_mark_eV": -0.9}, "Ni 3d": {"electrons_per_atom": 8.8, "centre_eV": -2.27, "lower_mark_eV": -4.1, "upper_mark_eV": -0.9}}, "states_at_the_fermi_level_per_eV_per_atom": 0.59, "mean_states_per_eV_per_atom_in_ranges_from_the_fermi_level": {"−1.5 to 0 eV": 1.39, "−0.3 to 0 eV": 0.66, "0 to 0.3 eV": 0.49, "0 to 1.5 eV": 0.52}, "shares_at_the_fermi_level_percent": {"Ni 3d": 61, "Ta 5d": 23, "the rest": 16}, "states_at_the_fermi_level_per_eV_per_atom_of_its_element": {"Ta 5d": 0.54, "Ni 3d": 0.48}}, "ground_state": {"method": "r²SCAN", "program": "our DFT code", "energy_above_hull_meV_per_atom": 0, "magnetic_order": "none"}, "notes_on_the_results": {"notes": ["Within 1.5 eV of the Fermi level the density of states, per eV and atom and averaged over about 0.1 eV, is highest (2.47) at −1.25 eV. Within 1.5 eV of the Fermi level it is lowest (0.37) at +1.20 eV."]}, "run_times": {"this_property": ["Our DFT code, r²SCAN single point with density of states (8 atoms, 504 k-points, 3,120-point k-mesh for the density of states): 22 s on 16 vCPUs (AMD EPYC)."]}}